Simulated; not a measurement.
{"formula": "ZrRhIn2", "space_group": "I4/mmm", "property": "electric field gradients and quadrupole couplings", "method": {"name": "r²SCAN", "program": "dft", "known_error": "In our tests on 74 crystals, 83 quadrupole couplings of various elements lay typically 10% from the measured ones, and within 25% four times in five, though small ones can be far off."}, "notes": ["The gradients are for atoms at rest. Vzz is the tensor's principal value of largest size. A coupling is the size of eQVzz/h, for the isotope's tabulated quadrupole moment Q (Stone, IAEA, INDC(NDS)-0833, 2021). A site's number counts its element's sites in the structure's order.", "Spin–orbit coupling is left out, which can move the gradients at and beside In. In our tests it moved some heavy elements' by next to nothing, and Bi's in Bi₂Se₃ by over half."], "caution": "Some of these results are doubtful; see the notes after them.", "structure": {"cell": {"a": 4.383, "c": 16.345}, "sites": [["Zr", "4e", 0, 0, 0.1367], ["Rh", "4d", 0, 0.5, 0.25], ["In", "4c", 0, 0.5, 0], ["In", "4e", 0, 0, 0.3521]], "relaxed_in": "r²SCAN", "starting_structure": "a calculated one from the Alexandria database"}, "values": {"sites": {"Zr": {"Vzz_1e21_V_per_m2": 1.03, "asymmetry": 0.0, "isotope": "91Zr", "quadrupole_coupling_size_MHz": 4.38, "highest_NQR_line_MHz": 1.31}, "Rh": {"Vzz_1e21_V_per_m2": -4.91, "asymmetry": 0.0}, "In1": {"Vzz_1e21_V_per_m2": 12.3, "asymmetry": 0.65, "Vzz_axis": "at right angles to c", "isotope": "115In", "quadrupole_coupling_size_MHz": 229, "highest_NQR_line_MHz": 36.9}, "In2": {"Vzz_1e21_V_per_m2": 7.63, "asymmetry": 0.0, "Vzz_axis": "along c", "isotope": "115In", "quadrupole_coupling_size_MHz": 143, "highest_NQR_line_MHz": 23.8}}}, "ground_state": {"method": "r²SCAN", "program": "dft", "energy_above_hull_meV_per_atom": 52, "magnetic_order": "none"}, "notes_on_the_results": {"notes": ["By Löwdin's projections, In1's p orbital along the axis of Vzz holds 0.59 electrons, and the two across it 0.77 each on average; In2's p orbital along the axis of Vzz holds 0.70 electrons, and the two across it 0.80 each on average. These counts move charge from anions to cations, so they compare only between sites with like neighbours, and to about 0.03 electron. In our tests an imbalance of under 0.2 electron followed the gradient poorly.", "At Zr and Rh, a coarser mesh of k-points may change the gradient by up to a quarter, or by 0.04 × 10²¹ V/m² where it is small."]}, "run_times": {"this_property": ["r²SCAN single point with electric field gradients, 2 runs (8 atoms): 10 s (1,600 k-points) and 11 s (2,700 k-points) on 16 vCPUs (AMD EPYC).", "r²SCAN single point (8 atoms, 576 k-points): 18 s on 4 vCPUs (AMD EPYC).", "Together these used 6.8 vCPU-minutes."]}}